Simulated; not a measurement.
{"formula": "La3MgZn4", "space_group": "R-3m", "property": "plasma frequency and Fermi velocity", "method": {"name": "r²SCAN", "program": "The DFT code and BoltzTraP2 26.3.1", "known_error": "In our tests on 28 metals, its plasma frequencies missed the measured ones by 13% in the median and were mostly too high, most of all in the magnets Fe and FeSn, at 1.7 and 2.6 times the measured."}, "notes": ["BoltzTraP2 interpolated the bands from 2128 irreducible k-points. The sums over the Fermi surface are at 300 K, without spin–orbit coupling. The plasma frequency is Drude's, unscreened. All electrons are taken to have one mean free path λ, which isn't calculated. Correlations that make electrons heavier are left out."], "structure": {"cell": {"a": 5.125, "c": 25.925}, "sites": [["La", "3a", 0, 0, 0], ["La", "6c", 0, 0, 0.2435], ["Mg", "3b", 0, 0, 0.5], ["Zn", "6c", 0, 0, 0.1263], ["Zn", "6c", 0, 0, 0.3775]], "relaxed_in": "r²SCAN", "starting_structure": "a calculated one from the Alexandria database"}, "values": {"plasma_frequency_eV": 3.13, "rms_fermi_velocity_1e5_m_per_s": 3.75, "resistivity_times_mean_free_path_1e-16_ohm_m2": 19.8, "lowest_plasma_frequency_eV": 2.95, "highest_plasma_frequency_eV": 3.45, "resistivity_times_mean_free_path_along_best_axis_1e-16_ohm_m2": 16.5, "resistivity_times_mean_free_path_along_worst_axis_1e-16_ohm_m2": 22.1}, "ground_state": {"method": "r²SCAN", "program": "dft", "energy_above_hull_meV_per_atom": 53, "magnetic_order": "none"}, "notes_on_the_results": {"notes": ["The plasma frequency is 2.95 eV in the ab plane and 3.45 along c, with a root mean square of 3.13. On their own k-mesh, these sums have 0.65 states per eV and atom at the Fermi level.", "The resistivity times λ is 22.1 × 10⁻¹⁶ Ω m² in the ab plane and 16.5 along c, with a harmonic mean of 19.8."]}, "run_times": {"this_property": ["r²SCAN single point with band energies (8 atoms, 256 k-points, bands at 50 k-points): 14 s on 4 vCPUs (AMD EPYC).", "r²SCAN single point with band energies, 8 runs (8 atoms, 256 k-points): from 10 s (bands at 132 k-points) to 49 s (bands at 2,128 k-points) on 16 vCPUs (AMD EPYC), summing to 2.5 min.", "BoltzTraP2, band interpolation and Boltzmann transport, 5 runs (8 atoms): from 3 s (5 bands, 50 irreducible k-points) to 33 s (6 bands, 2,128 irreducible k-points) on 4 vCPUs (AMD EPYC), summing to 50 s.", "Together these used 45 vCPU-minutes."]}}